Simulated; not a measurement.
{"formula": "Ca2TiTaO6", "space_group": "C2/m", "property": "a calculation that gave no result", "of": {"calculation": "magnetocrystalline anisotropy", "settings": {"functional": "r2SCAN", "self-consistent": false}}, "method": {"name": "magnetocrystalline anisotropy, for the crystal as relaxed in r²SCAN+U (U = 1.4 eV on Ti)", "program": "dft"}, "notes": ["The remaining notes are on the crystal's structure and ground state.", "r²SCAN+U can choose the wrong magnetic order, or give one to a crystal that really has none.", "A U can give moments to a compound with one d electron that really has none, as it does the metal SrVO₃, and VO₂, whose ions really pair."], "caution": "The crystal's structure or ground state is in some doubt; see the notes after the results.", "structure": {"cell": {"a": 9.51, "b": 5.59, "c": 5.57, "beta": 126.03}, "sites": [["Ca", "4i", 0.25, 0, 0.7695], ["Ti", "2a", 0, 0, 0], ["Ta", "2d", 0, 0.5, 0.5], ["O", "4i", 0.2504, 0, 0.3496], ["O", "8j", 0.0551, 0.2539, 0.7984]], "relaxed_in": "r²SCAN+U (U = 1.4 eV on Ti)", "starting_structure": "a calculated one from the Alexandria database"}, "ground_state": {"method": "r²SCAN+U", "program": "dft", "energy_above_hull_meV_per_atom": 8, "magnetic_order": "antiferromagnetic"}, "notes_on_the_results": {"notes": ["The anisotropy is not settled, since r²SCAN loses the gap that the crystal has in its ground state; and since the spins' response to spin–orbit coupling could not be solved in second variation. The finest k-mesh has 180 points, with a smearing of 0.1 eV.", "The remaining notes are on the crystal's structure and ground state.", "The crystal lies 8 meV per atom above another structure of this formula, one from the Materials Project in space group P2_1/m."]}, "run_times": {"this_calculation": ["r²SCAN single point with force-theorem magnetic anisotropy, stopped by an error (20 atoms, 64 k-points, spin-polarised): 56 s on 16 vCPUs (AMD EPYC).", "r²SCAN single point, 2 runs (20 atoms, spin-polarised): 38 s (64 k-points) and 76 s (180 k-points) on 16 vCPUs (AMD EPYC).", "pymatgen, Ewald sums of magnetic dipoles: 1 s on 4 vCPUs (AMD EPYC).", "Together these used 45 vCPU-minutes."]}}